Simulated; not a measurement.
{"material": "amorphous SiO₂", "defect": "interstitial Li", "method": "These results are calculated by density functional theory, in the hybrid HSE06 unless a key names another functional. The film is modelled by 6 periodic cells, with no surface, which were chosen from 12 for a low energy, a wide gap and few dangling bonds. First the learned potential PET-MAD-S 1.6 quenched them from the melt at about 80 K/ps, with springs to keep hot anions from pairing. r²SCAN then aged each by keeping whichever of over 100 local disturbances lowered it, and r²SCAN+rVV10 relaxed it to zero stress. Plain r²SCAN then relaxed its atoms once more. Each site is a random hollow of a cell. The film only relaxes about the defect, and isn't melted or annealed with it, so an impurity that was there during growth may be bonded otherwise. The search can move the defect by a bond or more, and to another place at each charge. Our plane-wave PAW DFT code relaxed each charge at fixed volume and spin, first in r²SCAN (500 eV) from distorted starts and from the neighbouring charges' structures, and then in HSE06 (450 eV) from the best of those, at the k-point (¼, ¼, ¼), with Γ too for the band edges. Spin–orbit coupling and zero-point motion are left out. Charged cells have Kumagai and Oba's correction, and vertical levels that of Gake et al., both in our own code, with the film's dielectric constants from perturbation theory in r²SCAN, at Γ in one to three of its cells.", "known_error": "In our tests, mostly on vacancies, H and main-group guests in oxides and nitrides, a site's thermodynamic level in HSE06 moved by 0.05 eV in VASP at the same structures (root mean square), by 0.2 in a cell four times as large, and by 0.2 with 60% more starts, which moved a mean of six sites by 0.1. Most hardly moved, and a few by 1 eV or more. Those starts moved HSE06's vertical levels by 0.4 eV, and formation energies in both HSE06 and r²SCAN by 0.2, apart from two sites in Si₃N₄. Where we compared them, HSE06's gaps of such cells lay from about 1.5 eV under measured ones (SiO₂ and AlN) to about 1 over (Nb₂O₅), so whether a level near an edge is in a real film's gap isn't settled.", "check_against_measurements": "In HSE06, eleven vertical levels in amorphous oxides were 0.9 eV from measured absorption, photoemission and detrapping energies (root mean square), which misses our bar of 0.6, though an absorption also has the attraction that these leave out. The error in a change was 1.2 eV, against 2.1 for predicting none. HSE06's thermodynamic levels in two silicate glasses failed against redox potentials in melts: under 80% of pairs were in order, and changes were worse than predicting none. A melt compensates each charge and these cells don't, and the errors follow the defect's charge, by about 1 eV for each unit.", "warnings": ["Some of these results are doubtful; see the notes after them."], "definitions": "A level is the Fermi level at which two relaxed charges are equal in energy, whatever barrier lies between them. A vertical level keeps the atoms of its first charge, and has no attraction between electron and hole. Each method's edges are its own highest filled and lowest empty levels of the same cell with nothing added. They can be tail states, and they and the film's own traps can lie on the miscoordinated atoms that a fast quench leaves. U is the level at which a charge gains an electron less that at which it loses one. It is given only at sites where every carrier is on or beside the defect, and the spin on the Li changes in both steps with no bond between anions made or broken, so its mean needn't be the difference of the mean levels. A carrier counts as spread if under about half of it lies in a sphere of 15 atoms' volume. So small a cell can't hold a shallow, hydrogen-like state. A state with no unpaired electron is spin-restricted. Each method has its own state of each charge, which is the lowest that it found, except that one with a spread carrier has to be 0.7 eV lower to count, and one with a carrier trapped elsewhere 0.5 eV. Charges that weren't tried can be lower, as the film itself can trap further carriers. A bond is any contact within 0.45 Å of the covalent radii's sum that no third atom bridges at over 80°. Formation energies have the Fermi level at the method's own valence edge, and exchange atoms with bcc Li. They leave out what the glass itself gained, where undoing the defect shows a gain. If the Li held all the change, its formal valence would be the charge. An atom's spin or share is that in its Voronoi cell.", "charges_tried": ["+1", "0"], "site": "5 of 6", "place_angstrom": [6.69, 2.17, 4.08], "the_host_cells_atoms_by_number_of_bonds_in_r2scan": {"O": {"2": 72}, "Si": {"4": 36}}, "structure_before_relaxing_made_from_the_r2scan_host": {"lattice_angstrom": [[11.877, -0.06, -0.297], [-0.068, 11.385, -0.465], [-0.317, -0.476, 11.243]], "positions_angstrom": {"O1": [5.76, 6.25, 10.24], "O2": [6.48, -0.36, 7.38], "O3": [9.84, 4.15, 0.96], "O4": [4.8, 6.81, 7.69], "O5": [5.25, 3.54, -0.12], "O6": [11.4, 9.49, 7.95], "O7": [1.22, 1.02, 10.57], "O8": [0.94, 4.47, 8.99], "O9": [3.06, 2.71, 9.34], "O10": [4.76, 6.53, 3.7], "O11": [6.75, 5.13, 1.15], "O12": [8.39, 1.08, 6.36], "O13": [3.46, 5.29, 9.33], "O14": [11.2, 0.19, 5.59], "O15": [4.84, 10.05, 8.8], "O16": [8.43, 9.53, -0.23], "O17": [0.31, 7.93, 6.27], "O18": [10.52, 5.15, 7.31], "O19": [1.69, 4.62, 3.09], "O20": [1.73, 10.85, 5.32], "O21": [11.64, 9.66, 3.37], "O22": [7.74, 4.56, 10.16], "O23": [7.79, 10.16, 4.8], "O24": [3.38, 1.71, 6.04], "O25": [1.14, 8.69, 1.66], "O26": [3.09, -0.08, 7.99], "O27": [7.16, 10.96, 9.42], "O28": [11.54, 10.78, 1.01], "O29": [11.13, 3.67, 3.34], "O30": [5.88, 9.14, 3.41], "O31": [1.48, 3.14, 5.09], "O32": [8.21, 7.13, 0.59], "O33": [2.55, 6.49, 1.58], "O34": [5.38, 1.32, 9.15], "O35": [4.0, 4.14, 4.92], "O36": [0.9, 0.68, 3.74], "O37": [10.39, 8.42, 1.27], "O38": [9.08, 2.22, 2.79], "O39": [0.43, 2.06, 1.6], "O40": [10.5, 5.2, 9.89], "O41": [5.85, 4.47, 8.34], "O42": [8.43, 3.48, 5.41], "O43": [0.14, 6.98, 8.76], "O44": [8.76, 6.06, 5.4], "O45": [2.18, 11.55, 1.0], "O46": [9.72, 10.61, 9.69], "O47": [0.37, 5.49, 5.24], "O48": [2.37, 10.06, 9.78], "O49": [11.27, 2.87, 10.47], "O50": [2.61, 6.65, 6.09], "O51": [4.87, 4.12, 2.52], "O52": [2.78, 4.05, 7.15], "O53": [8.74, 4.79, 3.16], "O54": [9.83, 7.63, 7.18], "O55": [2.08, 3.88, 0.6], "O56": [8.58, 0.67, 0.89], "O57": [3.46, 8.61, 2.96], "O58": [8.94, 10.24, 7.17], "O59": [8.21, 9.15, 2.38], "O60": [2.93, 8.65, 7.65], "O61": [7.23, 0.16, 3.11], "O62": [4.5, 8.36, 5.51], "O63": [6.49, 4.88, 4.53], "O64": [12.04, 5.45, 0.88], "O65": [10.86, 0.6, 8.24], "O66": [10.53, 2.55, 6.63], "O67": [8.22, 3.13, 7.99], "O68": [8.02, 5.79, 7.86], "O69": [1.38, 7.4, 3.87], "O70": [1.12, 1.52, 7.31], "O71": [4.06, 1.26, -0.15], "O72": [6.72, 2.42, 1.75], "Si73": [2.38, 0.64, 6.76], "Si74": [1.17, 6.89, 5.38], "Si75": [8.08, 4.83, 4.62], "Si76": [5.0, 4.93, 3.92], "Si77": [8.91, 2.57, 6.63], "Si78": [0.38, 11.02, 4.43], "Si79": [1.68, 5.13, 1.58], "Si80": [2.34, -0.01, 11.17], "Si81": [4.96, 5.73, 8.9], "Si82": [11.41, 1.22, 6.86], "Si83": [0.97, 2.71, 0.21], "Si84": [2.16, 7.78, 2.51], "Si85": [0.64, 4.23, 4.26], "Si86": [2.52, 4.12, 8.73], "Si87": [3.27, 9.99, 8.44], "Si88": [7.87, 1.35, 2.16], "Si89": [11.62, 9.34, 1.76], "Si90": [11.41, 7.98, 7.39], "Si91": [5.91, 3.77, 1.33], "Si92": [10.19, 10.55, 8.15], "Si93": [8.62, 11.03, -0.79], "Si94": [7.47, 4.44, 8.57], "Si95": [5.99, -0.18, 8.91], "Si96": [4.7, 8.15, 3.91], "Si97": [9.28, 6.15, 6.92], "Si98": [3.75, 7.59, 6.74], "Si99": [-0.37, 5.43, 8.9], "Si100": [9.73, 3.69, 2.53], "Si101": [0.83, 0.6, 2.14], "Si102": [4.27, 1.99, 10.14], "Si103": [7.25, 6.03, -0.09], "Si104": [7.87, 10.96, 6.2], "Si105": [8.8, 8.56, 1.0], "Si106": [10.65, 4.21, 11.17], "Si107": [7.23, 10.04, 3.3], "Si108": [2.95, 3.27, 5.77], "Li109": [6.69, 2.17, 4.08]}}, "gap_in_hse06_ev": 7.45, "gap_in_r2scan_ev": 6.3, "levels": [{"charges": "+1/0", "above_valence_edge_in_hse06_ev": 6.74, "below_conduction_edge_in_hse06_ev": 0.71, "above_valence_edge_in_r2scan_ev": 5.8}], "vertical_levels": [{"from_charge": "0", "to_charge": "+1", "above_valence_edge_in_hse06_ev": 3.67, "below_conduction_edge_in_hse06_ev": 3.78}], "states_in_hse06": [{"charge": "+1", "unpaired_electrons": 0, "lowest_of_the_charges_tried_at_fermi_levels": "below 6.74 eV", "formation_energy_in_r2scan_ev": -4.73, "correction_included_in_hse06_ev": 0.47, "bonds_of_the_added_Li": "O at 2.00, O at 2.02, O at 2.09, O at 2.37 Å", "unpaired_electrons_tried_in_either_method": [0], "starts": {"HSE06": 1, "r²SCAN": 9}, "largest_force_ev_per_angstrom": 0.016, "relaxed_positions_of_atoms_that_moved_over_0.15_angstrom": {"O36": [0.72, 0.74, 3.7], "Li109": [10.64, 1.78, 4.15]}}, {"charge": "0", "unpaired_electrons": 1, "carriers": "on or beside the defect", "lowest_of_the_charges_tried_at_fermi_levels": "above 6.74 eV", "formation_energy_in_r2scan_ev": 1.06, "bonds_of_the_added_Li": "O at 1.94, O at 2.11, O at 2.22 Å", "atoms_with_most_spin": [{"atom": "Si88", "spin": 0.42, "from_the_added_atom_angstrom": 2.6, "bonds": "O at 1.65, O at 1.67, O at 1.76, O at 1.79 Å"}, {"atom": "Li109", "spin": 0.17}, {"atom": "O61", "spin": 0.15, "from_the_added_atom_angstrom": 3.4, "bonds": "Si at 1.62, Si at 1.76 Å"}], "unpaired_electrons_tried_in_either_method": [1], "starts": {"HSE06": 2, "r²SCAN": 23}, "largest_force_ev_per_angstrom": 0.039, "relaxed_positions_of_atoms_that_moved_over_0.15_angstrom": {"O10": [4.63, 6.42, 3.75], "O14": [11.13, 0.37, 5.43], "O20": [1.6, 10.81, 5.39], "O23": [7.67, 10.26, 4.68], "O30": [5.96, 8.83, 3.41], "O38": [9.28, 2.22, 2.69], "O61": [6.78, -0.12, 2.8], "O72": [6.83, 2.4, 1.86], "Si88": [7.87, 1.18, 2.33], "Si107": [7.12, 9.94, 3.18], "Li109": [9.54, 1.22, 4.33]}}], "notes_on_the_results": {"warnings": ["HSE06 often shares a hole between two O in silica, as at five of our six sites of Al there, where spin resonance finds it on one."]}}